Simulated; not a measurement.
{"formula": "Cu2HgSiS4", "space_group": "Pmn2_1", "property": "second-order optical susceptibility", "method": {"name": "r²SCAN perturbation theory to third order, for the electrons at low frequency with the ions held", "program": "The DFT code, with our own scripts for the figures over directions", "known_error": "In our tests on CdTe, ZnGeP₂, GaAs and ZnO, whose gaps in r²SCAN are under 1.5 eV, the largest entries were 1.2, 1.2, 1.35 and 3.2 times those measured with infrared light (ZnO's by Zu et al., arXiv:2304.14532), and a smaller entry was far rougher."}, "notes": ["The response has local fields but no excitons, and keeps r²SCAN's own gap, which is about 0.7 eV on its k-mesh, though a mesh can miss the band edges.", "d is half of χ⁽²⁾, in Voigt's notation with x, y and z along a, b and c. Symmetry, and Kleinman's at low frequency, gives the entries that aren't listed, and all change sign in the inverted crystal.", "A powder's d is Kurtz and Perry's root mean square over orientations, which ignores phase matching. The largest d is a size, without its sign.", "Miller's ratio is the powder's d over the cube of the mean linear susceptibility.", "The tests that give the known error had no compound of Hg.", "The values leave out spin–orbit coupling.", "The remaining notes are on the crystal's structure and ground state.", "r²SCAN puts Cu's and Ag's filled d levels too high, so such a compound's gap is typically 0.6 to 1.1 eV too narrow, and can close."], "caution": "Some of these results are doubtful; see the notes after them.", "structure": {"cell": {"a": 7.611, "b": 6.447, "c": 6.267}, "sites": [["Cu", "4b", 0.2489, 0.1734, 0], ["Hg", "2a", 0, 0.3479, 0.4949], ["Si", "2a", 0, 0.6812, 0.0056], ["S", "2a", 0, 0.3575, 0.0894], ["S", "2a", 0, 0.7117, 0.6648], ["S", "4b", 0.2228, 0.8407, 0.1362]], "relaxed_in": "r²SCAN", "starting_structure": "a calculated one from the Materials Project"}, "values": {"powder_d_pm_per_V": 16.9, "largest_d_with_pump_and_harmonic_polarised_alike_pm_per_V": 30.0, "light_polarised_for_that_d": "along c", "d_pm_per_V": {"d33": -30.0, "d31": 22.0, "d32": 0.82}, "refractive_indices_for_light_polarised": {"along a": 2.853, "along b": 2.75, "along c": 2.913}, "miller_ratio_pm_per_V": 0.048}, "ground_state": {"method": "r²SCAN", "program": "dft", "energy_above_hull_meV_per_atom": 0, "magnetic_order": "none"}, "notes_on_the_results": {"notes": ["The k-points, the basis and the real-space grids leave an error of up to about 25% of the largest entry of χ⁽²⁾. That is the program's own bound, whose part from the k-points was 2 to 25 times the true error in our tests. Where copper's 3d shell is filled, it lies too high in r²SCAN, which tends to make the gap far too narrow, so the electrons' response may be several times too large."]}, "run_times": {"this_property": ["r²SCAN DFPT Raman tensors and χ⁽²⁾ with their ground state (16 atoms, 48 k-points, 8×8×8 k-mesh for the field's response in a reduced basis): 21 min on 16 vCPUs (AMD EPYC)."]}}